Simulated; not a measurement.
{"formula": "PdPt3Ga", "space_group": "Cmcm", "property": "optical response and colour of a metal", "method": {"name": "r²SCAN", "program": "dft", "known_error": "In our tests on 21 metals, its reflectance near 633 nm missed the measured one by 4 percentage points in the median, but by 19 to 28 in copper, TiN and AuAl₂, and in an earlier test by 38 in VN."}, "notes": ["The spectrum is that of independent particles, without local fields or spin–orbit coupling. The free electrons' damping isn't calculated, but taken as 0.1 eV. The transitions between bands are smeared by 0.1 eV, and their lifetimes, which would smooth peaks and dips, are left out.", "A reflectance is a flat surface's at normal incidence, and the colour is that of its mirror reflection in daylight. They and ε are means over polarisations. The film is free-standing and has that mean ε, and the sunlight is AM1.5G. The sphere is far smaller than the wavelength, and a value for a range is a mean over photon energy.", "The lowest plasmon is taken as the first energy at which ε₁ rises through zero with an ε₂ under 2, or under 5 if that zero is sharp. The strongest peak of energy loss can lie far higher. Over 8 eV ε₁ often grazes zero, so the plasmon can be many eV wide, and another zero could have counted. Its energy hasn't been tested against measurement."], "structure": {"cell": {"a": 4.012, "b": 19.141, "c": 3.888}, "sites": [["Pd", "4c", 0, 0.1516, 0.25], ["Pt", "4c", 0, 0.5545, 0.25], ["Pt", "4c", 0, 0.7477, 0.25], ["Pt", "4c", 0, 0.9492, 0.25], ["Ga", "4c", 0, 0.3512, 0.25]], "relaxed_in": "r²SCAN", "starting_structure": "a calculated one from the Alexandria database"}, "values": {"unscreened_plasma_energy_of_free_electrons_eV": 4.02, "least_unscreened_plasma_energy_over_polarisations_eV": 3.37, "polarisation_of_plasmon_and_onset": "along a", "lowest_plasmon_eV": 21.79, "interband_onset_eV": null, "reflectance_percent": {"450 nm": 60, "550 nm": 63, "633 nm": 65, "650 nm": 66}, "permittivity_at_633_nm": {"ε1": -9.4, "ε2": 24}, "interband_ε2": {"0.5 eV": 98, "0.75 eV": 75, "1 eV": 62, "1.25 eV": 43, "1.5 eV": 34, "2 eV": 23, "3 eV": 13, "5 eV": 5.9}, "plasmonic_quality_−ε1/ε2_at_633_nm": 0.39, "colour_CIELAB": {"L*": 83, "a*": 0, "b*": 3, "C*": 3}, "sunlight_absorbed_by_an_opaque_piece_percent": 33, "daylight_through_a_10_nm_film_percent": 19, "width_of_hyperbolic_range_eV": 0.0, "absorption_of_a_small_sphere_in_water_um2_per_um3": {"400 to 700 nm": 14, "700 to 1350 nm": 3.5}, "mean_interband_ε2_from_800_to_2500_nm": 60}, "ground_state": {"method": "r²SCAN", "program": "dft", "energy_above_hull_meV_per_atom": 38, "magnetic_order": "none"}, "notes_on_the_results": {"notes": ["The free electrons' plasma energy is 4.02 eV (4.5 along a, 3.4 along b and 4.1 along c). The plasmon is given for light polarised along a, where the crystal conducts best. That polarisation's ε₁ first rises through zero at 5.41 eV, but with an ε₂ of 5.8 that is too damped to count as a plasmon. The lowest zero that is sharp, or has little loss, is the plasmon at 21.79 eV.", "For light polarised along a, the ε₂ of the transitions between bands is already over 1 at 0.3 eV, the lowest energy that is looked at, so no onset is given. A clear window, in which it stays under 1 just above the plasmon, is looked for only where the plasmon lies under 5 eV.", "The absorption of a small sphere of it in water has no strong, clear peak between 0.5 and 5 eV, but rises to 70 μm² per μm³ by 5 eV. The sphere's plasmon needs ε₁ near −3.5 and a small ε₂.", "From 7.45 eV to 7.95 eV, ε₁ is negative for one polarisation and positive for another, and that is the widest of several such stretches. But to count as hyperbolic it has to be larger in size than ε₂ in both, and no such range is 0.05 eV wide. Within that stretch it comes nearest at 7.60 eV, where ε is 0.03 + 5.4i along a, −0.78 + 5.6i along b and 0.12 + 5.1i along c."]}, "run_times": {"this_property": ["r²SCAN single point with independent-particle optics (10 atoms, 432 k-points, 216-point k-mesh for the optics, 172 bands, k·p interpolation between the k-points): 96 s on 4 vCPUs (AMD EPYC)."]}}